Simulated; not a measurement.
{"material": "monolayer α-In₂Se₃ (tetrahedral In down) on NbN(100)", "family": "contacts to monolayer semiconductors", "design": {"channel": "tetra-down-In2Se3", "contact": "NbN", "face": null}, "method": "r²SCAN+rVV10 with PAW at 420 eV and 0.1 eV of Gaussian smearing relaxes one sheet on a slab at least 6.5 Å thick, from a structure that the learned potential PET-MAD has chosen and relaxed. A metal's values are the mean of two thicknesses. The free sheet's band edges are HSE06's, with spin–orbit shifts from r²SCAN in VASP.", "check_against_measurements": {"summary": "Against published spectra of 18 monolayers on clean conductors (such as those of Bruix et al.), hole barriers were 0.20 eV off (root mean square, and 0.64 at worst), and the change from one channel to another 0.13 eV off, while three monolayer transistors' electron barriers (Xing et al. and Liu et al.) were 0.16 to 0.63 eV under the calculated ones. The change from one contact to another is much less sure: in those spectra it was 0.23 eV off, no better than predicting no change (0.20), and in devices, mostly of thicker flakes that were calculated as one sheet, it was 0.34 eV off against 0.42, a gain that rests on one laboratory's series, with only 5 of 14 large calculated changes measured at half their size or more. One more measured contact gave no result, as its relaxation didn't settle. A later comparison, with one spectrum each of MoSSe, WSSe, PtTe₂, phosphorene, arsenene and PbI₂ (such as that of Sakano et al.), was worse: their hole barriers were 0.38 eV off (0.73 for phosphorene), and a change of channel 0.41 eV, against 0.73 for predicting none. Beyond those, only the dichalcogenides of Mo and W, PtSe₂, InSe and GaSe were compared. The other properties, the metallic compounds and most of the other contacts weren't.", "properties": {"electron barrier": {"bar": "missed, with an error of 0.23 eV in a change of contact in spectra, against 0.20 for predicting no change, though it met the bar in devices and, over all the spectra, for a change of channel", "least_change_taken_as_resolved": "0.45 eV"}, "hole barrier": {"bar": "missed, with an error of 0.23 eV in a change of contact in spectra, against 0.20 for predicting no change, though it met the bar in devices and, over all the spectra, for a change of channel", "least_change_taken_as_resolved": "0.45 eV"}}, "failed": {"a barrier's change between two contacts, against spectra": "an error in a change of 0.23 eV, against a bar of 0.40 and 0.20 for predicting no change, though it beat that against devices"}}, "no_result": "The atoms were still rearranging after 30 steps of relaxation.", "run_times": ["starting structure from the learned potential PET-MAD, 2 runs (183 to 215 atoms): 107 to 164 s each on 16 vCPUs (Intel Xeon).", "r²SCAN+rVV10 relaxation in our DFT code, 4 runs (183 to 215 atoms): 4,152 to 5,695 s each on 60 vCPUs (AMD EPYC, Intel Xeon).", "r²SCAN+rVV10 single point in our DFT code (183 atoms): 356 s on 60 vCPUs (AMD EPYC).", "r²SCAN+rVV10 single points on the whole and its two parts in our DFT code (183 atoms): 573 s on 60 vCPUs (AMD EPYC)."]}